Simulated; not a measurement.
{"formula": "Tl3YBi2Se6", "space_group": "C2/m", "property": "effective masses", "method": {"name": "r²SCAN+rVV10 without spin–orbit coupling or phonons, as the bare bands' conductivity masses, averaged over each edge's carriers at 300 K", "program": "The DFT code and BoltzTraP2 26.3.1", "known_error": "Without spin–orbit coupling, masses in compounds of Tl, Pb, Bi, Po or At can be far off, and in our tests on two lead chalcogenides were about four times the measured ones or more."}, "notes": ["A carrier's mass is the harmonic mean over directions.", "The distance to the next band is the least at one k-point, among the states within 0.1 eV of the edge.", "Spin–orbit coupling on its heavy atoms can change the masses markedly.", "Coordinates of k are in the reciprocal axes of the conventional cell.", "The remaining notes are on the crystal's structure and ground state.", "The ground state's two gaps alone don't show whether spin–orbit coupling has inverted the bands.", "Without spin–orbit coupling, the gap in r²SCAN+rVV10 of a compound of Pb, Bi or Po can be far wider than the real one, as it is in PbTe and Bi₂Te₃.", "With spin–orbit coupling a gap in r²SCAN+rVV10 is usually too narrow, unless the bands are inverted, so it needn't be nearer the real one than the gap without."], "structure": {"cell": {"a": 7.307, "b": 12.654, "c": 7.97, "beta": 107.79}, "sites": [["Tl", "2a", 0, 0, 0], ["Tl", "4g", 0, 0.3326, 0], ["Y", "2d", 0, 0.5, 0.5], ["Bi", "4h", 0, 0.1665, 0.5], ["Se", "4i", 0.2448, 0, 0.7134], ["Se", "8j", 0.2343, 0.3368, 0.7135]], "relaxed_in": "r²SCAN+rVV10", "starting_structure": "a calculated one from the Alexandria database"}, "values": {"electron_mass_mₑ": 0.25, "electron_masses_by_direction_mₑ": {"at 12° from [10−1]": 0.16, "along b": 0.32, "at 17° from [101]": 0.4}, "electron_density_of_states_mass_mₑ": 0.3, "effective_density_of_conduction_states_at_300_K_per_cm3": 4.1e+18, "conduction_bottom_at": "zone-boundary point k = (0, 1, 0)", "distance_to_the_next_conduction_band_eV": 0.79, "hole_mass_mₑ": 0.83, "hole_masses_by_direction_mₑ": {"at 7° from the normal to the ab plane": 0.54, "at 7° from a": 1.0, "along b": 1.3}, "hole_density_of_states_mass_mₑ": 1.1, "effective_density_of_valence_states_at_300_K_per_cm3": 2.8e+19, "valence_top_at": "zone-boundary point k = (0, 0, 0.5)", "distance_to_the_next_valence_band_eV": 0.74}, "ground_state": {"method": "r²SCAN+rVV10", "program": "dft", "energy_above_hull_meV_per_atom": 2, "magnetic_order": "none"}, "run_times": {"this_property": ["r²SCAN+rVV10 single point with band energies, 6 runs (12 atoms, 24 k-points): from 11 s (bands at 53 k-points) to 63 s (bands at 320 k-points) on 16 vCPUs, summing to 2.9 min.", "BoltzTraP2, band interpolation and Boltzmann transport (12 atoms, 2 bands, 775 irreducible k-points): 25 s on 4 vCPUs (AMD EPYC).", "Together these used 47 vCPU-minutes."]}}